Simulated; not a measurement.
{"formula": "BaMg4Si3", "space_group": "P4/mmm", "property": "orbital make-up of the electronic states", "method": {"name": "r²SCAN, with Löwdin's projections of the states", "program": "our DFT code", "known_error": "In our tests on 61 crystals, our DFT code and VASP agreed within 0.05 eV on a centre and 1 point on a share nine times in ten, but another choice of orbitals often changes a share by 10 to 60% of itself, and typically moves a centre by 0.1 eV, or by 0.3 for an early metal's d and 0.7 for a metal's p."}, "notes": ["Our DFT code projects the states on free atoms' orbitals, made orthogonal by Löwdin's method, and our own script averages over energy, so counts and shares are approximate.", "A shell's centre is the mean energy of the middle 80% of its filled states, over all its element's atoms, and its marks are the means around their 10% and 90% points. Its count includes its share of the bonds, so a formally empty shell has one too.", "Energies are from the Fermi level, and states are counted down to −17 eV. A shell may have gaps between its marks, so its centre is a mean and needn't be a level. Weight in a distant band can pull a mark far out, and the centre too.", "Densities of states are of both spins, and are converged to about 5%, except beside narrow peaks and in dips. Those at the Fermi level are averaged over about 0.1 eV, so beside a steep edge they take in its tail.", "The rest of the states lies in shells that aren't named, such as most elements' outer s, or in no orbital, as between the atoms. Most metals' empty p shells aren't projected on, so their neighbours' counts and shares take in part of that weight.", "The empty d shell of Ba is projected on for the shares, and not for the counts.", "The d shell of Ba is wide enough to take in part of the neighbours' states, so its weight at the Fermi level can be too high.", "These states are calculated without spin–orbit coupling, which would split Ba 5p."], "values": {"filled_shells": {"Ba 5p": {"electrons_per_atom": 6.0, "centre_eV": -13.66, "lower_mark_eV": -13.8, "upper_mark_eV": -12.9}, "Si 3p": {"electrons_per_atom": 4.2, "centre_eV": -2.39, "lower_mark_eV": -4.8, "upper_mark_eV": -0.8}}, "states_at_the_fermi_level_per_eV_per_atom": 0.11, "mean_states_per_eV_per_atom_in_ranges_from_the_fermi_level": {"−1.5 to 0 eV": 0.32, "−0.3 to 0 eV": 0.26, "0 to 0.3 eV": 0.051, "0 to 1.5 eV": 0.25}, "shares_at_the_fermi_level_percent": {"Si 3p": 61, "Ba 5d": 22, "the rest": 17}, "states_at_the_fermi_level_per_eV_per_atom_of_its_element": {"Ba 5d": 0.19, "Si 3p": 0.17}}, "structure": {"cell": {"a": 4.61, "c": 8.593}, "sites": [["Ba", "1a", 0, 0, 0], ["Mg", "4i", 0, 0.5, 0.3176], ["Si", "1b", 0, 0, 0.5], ["Si", "2h", 0.5, 0.5, 0.1427]], "relaxed_in": "r²SCAN", "starting_structure": "a measured one from the Crystallography Open Database"}, "ground_state": {"method": "r²SCAN", "program": "our DFT code", "energy_above_hull_meV_per_atom": 0, "magnetic_order": "none"}, "notes_on_the_results": {"notes": ["Within 1.5 eV of the Fermi level the density of states, per eV and atom and averaged over about 0.1 eV, is highest (0.60) at +1.25 eV. Within 1.5 eV of the Fermi level it is lowest (0.048) at +0.20 eV."]}, "run_times": {"this_property": ["Our DFT code, r²SCAN single point with density of states, 2 runs (8 atoms, 256 k-points, 1,568-point k-mesh for the density of states): 6 to 11 s each on 16 vCPUs.", "Of these, the runs added for the analysis of the shells used 96 vCPU-seconds.", "Of these, the runs added for the analysis of the Fermi level used 2.9 vCPU-minutes."]}}